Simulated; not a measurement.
{"formula": "C12H12CuN10O6", "space_group": "P-1", "property": "orbital make-up of the electronic states", "method": {"name": "r²SCAN+rVV10, with Löwdin's projections of the states", "program": "our DFT code", "known_error": "In our tests on 61 crystals, our DFT code and VASP agreed within 0.05 eV on a centre and 1 point on a share nine times in ten, but another choice of orbitals often changes a share by 10 to 60% of itself, and typically moves a centre by 0.1 eV, or by 0.3 for an early metal's d and 0.7 for a metal's p."}, "notes": ["Our DFT code projects the states on free atoms' orbitals, made orthogonal by Löwdin's method, and our own script averages over energy, so counts and shares are approximate.", "A shell's centre is the mean energy of the middle 80% of its filled states, over all its element's atoms, and its marks are the means around their 10% and 90% points. Its count includes its share of the bonds, so a formally empty shell has one too.", "What a shell has below the lowest energy that is counted, as in the 2s bands of N, O and F, is left out, so its count can be short.", "Energies are from the valence-band top, and states are counted down to −12 eV. A shell may have gaps between its marks, so its centre is a mean and needn't be a level. Weight in a distant band can pull a mark far out, and the centre too.", "The shares of the highest filled and the lowest empty state are means over any states that are degenerate with them. Those within 0.3 eV can differ, since a flatter band nearby can outweigh that state.", "The rest of the states lies in shells that aren't named, such as most elements' outer s, or in no orbital, as between the atoms. Most metals' empty p shells aren't projected on, so their neighbours' counts and shares take in part of that weight.", "The remaining notes are on the crystal's structure and ground state.", "Without a U, the gap in r²SCAN+rVV10 of a compound with moments on an open d shell can be several times too narrow.", "r²SCAN+rVV10 can choose the wrong magnetic order, or give one to a crystal that really has none."], "caution": "The crystal's structure or ground state is in some doubt; see the notes after the results.", "structure": {"cell": {"a": 7.113, "b": 7.863, "c": 7.891, "alpha": 85.44, "beta": 68.88, "gamma": 76.95}, "sites": [["Cu", "1a", 0, 0, 0], ["C", "2i", 0.0535, 0.2553, 0.4967], ["C", "2i", 0.1138, 0.6817, 0.5581], ["C", "2i", 0.1254, 0.7581, 0.7055], ["C", "2i", 0.1891, 0.0515, 0.2527], ["C", "2i", 0.2079, 0.1189, 0.401], ["C", "2i", 0.3128, 0.6991, 0.758], ["O", "2i", 0.1456, 0.3515, 0.8815], ["O", "2i", 0.2573, 0.0727, 0.8184], ["O", "2i", 0.4522, 0.2545, 0.6869], ["N", "2i", 0.0249, 0.1106, 0.2023], ["N", "2i", 0.2683, 0.7384, 0.9502], ["N", "2i", 0.2759, 0.612, 0.0508], ["N", "2i", 0.2804, 0.5078, 0.1577], ["N", "2i", 0.2841, 0.2313, 0.7969], ["H", "2i", 0.0621, 0.3143, 0.6124], ["H", "2i", 0.2371, 0.5755, 0.4867], ["H", "2i", 0.3063, 0.9464, 0.1719], ["H", "2i", 0.3404, 0.0627, 0.4392], ["H", "2i", 0.374, 0.5602, 0.7296], ["H", "2i", 0.4298, 0.7709, 0.6769]], "relaxed_in": "r²SCAN+rVV10", "starting_structure": "a measured one from the Crystallography Open Database"}, "values": {"filled_shells": {"Cu 3d": {"electrons_per_atom": 9.3, "centre_eV": -2.09, "lower_mark_eV": -4.2, "upper_mark_eV": -0.6}, "C 2p": {"electrons_per_atom": 2.8, "centre_eV": -5.24, "lower_mark_eV": -9.8, "upper_mark_eV": -1.5}, "O 2p": {"electrons_per_atom": 4.5, "centre_eV": -3.53, "lower_mark_eV": -8.7, "upper_mark_eV": -0.9}, "N 2p": {"electrons_per_atom": 2.9, "centre_eV": -5.65, "lower_mark_eV": -8.9, "upper_mark_eV": -1.1}, "H 1s": {"electrons_per_atom": 0.7, "centre_eV": -5.88, "lower_mark_eV": -9.8, "upper_mark_eV": -3.0}}, "shares_within_0.3_eV_of_the_valence_band_top_percent": {"Cu 3d": 38, "O 2p": 31, "N 2p": 22, "C 2p": 3, "H 1s": 1, "the rest": 6}, "shares_within_0.3_eV_of_the_conduction_band_bottom_percent": {"Cu 3d": 57, "O 2p": 18, "N 2p": 13, "C 2p": 2, "H 1s": 1, "the rest": 8}, "shares_of_the_highest_filled_state_percent": {"O 2p": 45, "Cu 3d": 25, "N 2p": 18, "C 2p": 4, "H 1s": 1, "the rest": 6}, "shares_of_the_lowest_empty_state_percent": {"Cu 3d": 57, "O 2p": 19, "N 2p": 13, "C 2p": 2, "H 1s": 1, "the rest": 8}, "other_spins_edge_below_the_valence_band_top_eV": 0.0, "other_spins_edge_above_the_conduction_band_bottom_eV": 1.61, "top_and_bottom_have_opposite_spins": true}, "ground_state": {"method": "r²SCAN+rVV10", "program": "our DFT code", "energy_above_hull_meV_per_atom": 492, "magnetic_order": "ferromagnetic", "kind_of_order_is_decided_in_this_method": false}, "notes_on_the_results": {"notes": ["The remaining notes are on the crystal's structure and ground state.", "Its volume ends 5% smaller than in the measured structure from which it began. The calculation leaves out thermal and zero-point expansion.", "The magnetic order is undecided, since the lowest states are too close to rank with confidence. The spins lie 7.1 Å or more apart and hardly couple, so they would be paramagnetic at all but the lowest temperatures."]}, "run_times": {"this_property": ["Our DFT code, r²SCAN+rVV10 single point with density of states (41 atoms, 4×4×4 k-mesh, 576-point k-mesh for the density of states, spin-polarised): 3.5 min on 16 vCPUs (AMD EPYC)."]}}